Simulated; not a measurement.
{"formula": "Zn2NiWO6", "space_group": "P2_1/c", "property": "relaxed structure and formation energy", "method": {"name": "r²SCAN+U (U = 2.4 eV on Ni and 3 eV on W)", "program": "dft", "known_error": "On oxides and halides with a U in our tests, it missed measured formation enthalpies by 0.03 eV per atom and volumes by 1% on average. Its competing phases and elements may have used any of our builds. Put on one zero, their energies agreed within 0.13 meV per atom in nine of ten, but about one magnetic run in fifty ended in another state."}, "notes": ["A learned potential took the relaxation's first steps, and DFT finished it. No distortion of lower symmetry was looked for, except any that an order of spins or orbitals brings, so the crystal may be unstable against one.", "The values with spin–orbit coupling rest on a further run, with no atom moved and the spins started along c. All the others leave it out.", "The hull is built from a list of measured and predicted phases of these elements, in the same method. Most of those were relaxed by a learned potential and then loosely by DFT, which in a few left the potential's cell as it was.", "The energies of the metals with a U, and of O₂, F₂ and Cl₂, each have a shift that is fitted to measured formation enthalpies.", "A label such as O1 counts that element's sites, in the structure's order.", "The formation energy is relative to hcp Zn, Ni's fitted energy, W's fitted energy and O₂'s fitted energy.", "The relaxed crystal is itself among the listed phases, one from the Materials Project.", "Its gap is called direct or indirect in the zone of the magnetic cell, which is twice as large as the crystal's primitive cell and folds its bands.", "The formation energy isn't corrected for spin–orbit coupling.", "In our tests on oxides of divalent Mn or Ni, the gap in r²SCAN with a U was mostly too narrow, by up to 1.8 eV.", "r²SCAN+U can choose the wrong magnetic order, or give one to a crystal that really has none."], "values": {"formation_energy_eV_per_atom": -1.761, "energy_above_hull_meV_per_atom": 87, "band_gap_eV": 2.75, "gap_is_direct": false, "least_direct_gap_eV": 2.83, "density_g_per_cm3": 7.62, "volume_Å3_per_atom": 10.23, "magnetic_order": "antiferromagnetic", "kind_of_order_is_decided_in_this_method": true, "net_moment_μB_per_formula_unit": 0.0, "band_gap_with_spin_orbit_eV": 2.67, "dimensions_of_bonding": 3, "is_polar": false, "nearest_neighbours_Å": {"W–O": 1.9, "Zn–O": 1.99, "Ni–O": 2.0}, "neighbours": {"Zn": "8 O (4 at 1.99 to 2.07 and 4 at 2.55 to 2.79 Å) [2 more O at 3.25 to 3.29 Å]", "Ni": "6 O (2 at 2.00, 2 at 2.12 and 2 at 2.13 Å) [NiO₆ octahedron, angles 82 to 98°]", "W": "6 O (4 at 1.90 and 2 at 1.97 Å) [WO₆ octahedron]", "O1": "1 W at 1.97 Å, 2 Zn at 2.02 and 2.07 Å and 1 Ni at 2.13 Å", "O2": "1 W at 1.90 Å, 1 Ni at 2.00 Å and 2 Zn at 2.02 and 2.55 Å", "O3": "1 W at 1.90 Å, 3 Zn (1 at 1.99, 1 at 2.64 and 1 at 2.77 Å) and 1 Ni at 2.12 Å"}, "shortest_distances_of_other_pairs_Å": {"Zn–Ni": 3.05, "Zn–W": 3.12, "Zn–Zn": 3.59, "Ni–W": 3.66}, "lowest_mixture_of_other_formulas": [{"formula": "NiWO4", "space_group": "P2/c", "share_of_atoms": 0.6, "formation_energy_eV_per_atom": -1.94, "structure_is_from": "the Materials Project"}, {"formula": "ZnO", "space_group": "P6_3mc", "share_of_atoms": 0.4, "formation_energy_eV_per_atom": -1.71, "structure_is_from": "the Materials Project"}], "energy_above_that_mixture_meV_per_atom": 87}, "structure": {"cell": {"a": 5.164, "b": 5.19, "c": 9.149, "beta": 123.45}, "sites": [["Zn", "4e", 0.2331, 0.0324, 0.7426], ["Ni", "2a", 0, 0, 0], ["W", "2d", 0.5, 0, 0.5], ["O", "4e", 0.1456, 0.0846, 0.2624], ["O", "4e", 0.236, 0.6687, 0.0545], ["O", "4e", 0.4218, 0.1869, 0.0777]], "relaxed_in": "r²SCAN+U (U = 2.4 eV on Ni and 3 eV on W)", "before_relaxation": {"source": "a calculated one from the Materials Project", "space_group": "P2_1/c", "cell": {"a": 5.25, "b": 5.265, "c": 9.302, "beta": 123.52}, "sites": [["Zn", "4e", 0.2332, 0.0309, 0.7429], ["Ni", "2a", 0, 0, 0], ["W", "2d", 0.5, 0, 0.5], ["O", "4e", 0.1455, 0.0844, 0.2619], ["O", "4e", 0.2363, 0.6695, 0.055], ["O", "4e", 0.4202, 0.186, 0.0768]]}}, "notes_on_the_results": {"notes": ["Through its 8 O, Zn shares faces with 1 Ni and 1 W, edges with 4 Zn, 2 Ni and 2 W, and corners with 6 Zn, 1 Ni and 1 W. Through its 6 O, Ni shares faces with 2 Zn, edges with 4 Zn, and corners with 2 Zn and 6 W. Through its 6 O, W shares faces with 2 Zn, edges with 4 Zn, and corners with 2 Zn and 6 Ni.", "Learned potentials relaxed some other structures of this formula and put them higher, and DFT didn't calculate them. The nearest is in space group P1, and is estimated to lie about 135 meV per atom higher.", "Occupations of the d shells' natural orbitals, out of 1 for each spin, with U = 2.4 eV on Ni and 3 eV on W: Ni, majority 1.00 × 3, 0.99 × 2 and minority 1.00 × 2, 0.99, 0.15, 0.12; W, 0.40, 0.39, 0.35, 0.34, 0.31 in both spins."]}, "run_times": {"relaxation_and_ground_state": ["The learned potential PET-OMat, first guess at the structure, which DFT may not use (20 atoms): 10 s on 4 vCPUs (AMD EPYC).", "r²SCAN+U single point, 5 runs (20 atoms): from 10 s (48 k-points, light settings) to 23 s (64 k-points, spin-polarised, light settings) on 4 vCPUs (AMD EPYC), summing to 93 s.", "r²SCAN+U single point, 10 runs (spin-polarised): from 7 s (20 atoms, 48 k-points, light settings) to 51 s (40 atoms, 96 k-points) on 16 vCPUs (AMD EPYC), summing to 3.4 min.", "r²SCAN+U relaxation (20 atoms, 48 k-points, spin-polarised, 6 steps): 15 s on 16 vCPUs (AMD EPYC).", "r²SCAN+U single point with band energies, 5 runs (40 atoms, spin-polarised): from 24 s (16 k-points, bands at 12 k-points) to 85 s (96 k-points, bands at 72 k-points) on 16 vCPUs (AMD EPYC), summing to 3.9 min.", "r²SCAN+U+SOC single point with band energies (40 atoms, 16 k-points, bands at 12 k-points): 51 s on 16 vCPUs (AMD EPYC).", "Together these used 2.4 vCPU-hours."]}}